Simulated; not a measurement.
{"formula": "Fe3Ga", "space_group": "Fm-3m", "property": "magnetic ground state among collinear orders", "method": {"name": "r²SCAN", "program": "dft", "known_error": "On metals of V to Ni other than oxides and halides in our tests, it told rightly whether a magnet has a net moment or is an antiferromagnet in 82 of 96, made strong magnets' net moments 14% too large on average, and gave moments to 13 of 22 that have no magnetic order."}, "notes": ["The moments are spins alone, and a site's is that within a sphere whose radius is about 0.4 of its atom's shortest bond.", "A label such as Fe1 counts that element's sites, in the structure's order.", "Moments that are too large can reverse the polarisation's sign, as they do in iron.", "A real form can lie above another if it is made at high pressure or temperature. DFT can also misrank two forms, as r²SCAN puts rutile above anatase, and hcp Co above bcc.", "r²SCAN puts the magnetic metals Cr, Fe and Co too low in energy beside many of their compounds, so one that has been made can seem unstable, most of all where that element is among its competing phases.", "In our tests r²SCAN made most magnetic metals' net moments too large, a few by over half. A weak moment can be several times too large, and even a large one may not be real."], "caution": "Some of these results are doubtful; see the notes after them.", "values": {"magnetic_order": "ferromagnetic", "kind_of_order_is_decided_in_this_method": true, "net_moment_μB_per_formula_unit": 7.67, "magnetisation_T": 1.84, "site_moments_μB": {"Fe1": 2.66, "Fe2": 2.71, "Ga": -0.09}, "spin_polarisation_at_fermi_level_percent": -72, "list_of_orders": [{"order": "parallel spins", "energy_meV_per_magnetic_atom": 0}, {"order": "spins opposed in 1/4 of the Fe1–Fe2 pairs at 2.51 Å and 1/3 of the Fe2–Fe2 pairs at 2.90 Å", "energy_meV_per_magnetic_atom": 99}, {"order": "spins opposed in 1/4 of the Fe1–Fe2 pairs at 2.51 Å and half of the Fe2–Fe2 pairs at 2.90 Å", "energy_meV_per_magnetic_atom": 128}, {"order": "spins opposed in all of the Fe1–Fe2 pairs at 2.51 Å and none of the Fe2–Fe2 pairs at 2.90 Å", "energy_meV_per_magnetic_atom": 426}]}, "structure": {"cell": {"a": 5.794}, "sites": [["Fe", "4a", 0, 0, 0], ["Fe", "8c", 0.25, 0.25, 0.25], ["Ga", "4b", 0.5, 0.5, 0.5]], "relaxed_in": "r²SCAN", "starting_structure": "a calculated one from the Materials Project"}, "measured": ["The measured magnetic order is ferromagnetic (quoted by Ruvalcaba et al., arXiv:2006.00647, 2020).", "A real order can be non-collinear, or repeat over a longer distance than any of the few arrangements that are calculated."], "ground_state": {"method": "r²SCAN", "program": "dft", "energy_above_hull_meV_per_atom": 65}, "notes_on_the_results": {"notes": ["By their coarse meshes of k-points, the list's energies can be several meV off.", "The polarisation is averaged over about 0.1 eV, and is negative since it favours the minority spin.", "The crystal lies 65 meV per atom above another structure of this formula, a measured one (COD 1525358) in space group Pm-3m.", "This is the lowest state found from nine collinear starts. The list's distances and energies, per Fe, are from rougher runs with fewer k-points, on the structure relaxed from parallel spins. With the two compared states relaxed and with the full k-points, the best other state of this shape lies 113 meV per Fe higher. One opposed order ends in a cell of another shape, which differs from this one by a strain of up to 12%, and lies 58 meV per Fe above this state. That isn't a coupling of the spins. An order that turns over less often, as with two layers up and two down, lies closer to parallel spins, at +58 meV per Fe with the full k-points, but isn't counted as the best other state. The list leaves out further states, from +142 up."]}}